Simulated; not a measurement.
{"reaction": "ZnEt2 + HF → ZnEtF + C2H6", "what": "Exchange of Et in diethylzinc (DEZ) with HF, in the gas", "ligands": {"Et": "ethyl"}, "about": "Each species is calculated as one uncharged molecule in vacuum, in its lowest form found, whatever its form in a real solid, liquid or vapour. Molecules are chosen to fill series, and some have never been made.", "series": ["Exchange of Et in MEt2 with HF, in the gas", "Exchange of X in ZnX2 with HF, in the gas", "Exchange of Et in ZnEt2 with a co-reactant, in the gas"], "method": {"program": "The DFT code, in Gaussian basis sets, with all electrons and scalar relativity (X2C).", "structures": "Shapes, conformers and spins were searched with the learned potential OrbMol-v2. The lowest few of each spin were then relaxed in PBE0-D3(BJ), which also gave the harmonic vibrations. That used x2c-TZVPPall on C and H, and the energies' basis on other atoms.", "energies": "Single points on those structures, each with a search for lower electronic states, in x2c-TZVPPall (quadruple zeta from K on) with added diffuse functions, and with no counterpoise correction. Open shells are unrestricted, and so is a singlet where that lowers it. Each species has the spin that is lowest in ωB97M-V, which is the main method. ωB97M(2) is a double hybrid.", "CCSD(T)": "On restricted Hartree–Fock orbitals, in x2c-TZVPPall, plus MP2's change on going to x2c-QZVPPall with added diffuse functions. Hf to Hg instead have cc-pwCVTZ-PP and cc-pwCVQZ-PP, with core potentials. The valence is correlated, with any shells just under it, and the rest is frozen. It isn't extrapolated to a complete basis.", "thermal_terms": "An ideal gas at 1 bar, of rigid rotors with PBE0-D3(BJ)'s unscaled harmonic vibrations. The entropy of modes under about 100 cm⁻¹ is damped by Grimme's formula. Only one conformer counts, so entropies and free energies of floppy molecules are rough. All the methods share these terms, and the spin–orbit shift.", "charges_and_bond_orders": "Intrinsic charges and spin populations come from the DFT code's own form of intrinsic atomic orbitals, and bond orders are Wiberg–Mayer indices in similar orbitals.", "spin_orbit_coupling": "Only degenerate radicals' first-order lowering is counted, from their PBE0 orbitals, or for a free atom from the DFT code's built-in PBE atom."}, "check_against_measurements": "This reaction counts as unchecked, as the check had too few cases like it. On 30 measured exchange enthalpies (nearly all the mean, per ligand, of replacing all of a centre's halides, methyls or hydrides with HF or water), ωB97M-V is off by a mean of 5 kJ/mol (11%), and passes the marks that were set beforehand.", "check_of_the_search": "Of 139 random reactions that were searched again, with 2.5 times the effort and other random starts, 0 of 263 species and 2 of 32 saddles came out over 4 kJ/mol lower. The largest fall in a barrier was 41 kJ/mol (13%). The reaction enthalpies moved by a mean of 0.1 kJ/mol (0.04%). That leaves out 1 whose repeat hadn't ended.", "products_less_reactants": {"enthalpy_at_298_K_kJ_per_mol": {"ωB97M-V": -116.6, "PBE0-D3(BJ)": -112.3, "r²SCAN-D4": -122.4, "ωB97M(2)": -115.7, "CCSD(T)": -106.6}, "agreement": "The 5 values agree on its sign. They span 16 kJ/mol, or 13% of ωB97M-V's.", "its_parts_kJ_per_mol": {"ωB97M-V electronic energy": -121.5, "spin–orbit shift": 0.0, "PBE0-D3(BJ) zero-point energy": 8.8, "heating to 298 K": -3.8}, "PBE0-D3(BJ)_entropy_at_298_K_J_per_mol_K": -2, "ωB97M-V_Gibbs_energy_at_1_bar_kJ_per_mol": {"298 K": -116, "500 K": -116, "700 K": -116}, "D3(BJ)_dispersion's_part_of_PBE0's_value_kJ_per_mol": 4.1}, "barrier": {"path": "One step, in the reactant's spin, in which one molecule of the co-reactant binds to the centre, and passes a hydrogen to the leaving ligand's donor atom. No other mechanism was searched, and one may be faster. Any complex of the two reactants isn't calculated here. Where a Lewis acid meets a base such as NH3 or H2O, the barrier from their complex can be higher by 100 kJ/mol or more.", "search": "It's the lowest found in 24 tries with the learned potential OrbMol-v2, refined in PBE0-D3(BJ). Only the potential's own saddle, which lies close by, was followed downhill to both sides.", "check_against_measurements": "This kind of step is unchecked, as the check had no such case. A check on 9 measured activation energies (of β-hydride elimination from alkyls of B, Al and Ga, and of the decay of SiH4, Si2H6 and GeH4) missed its marks, as only 5 gave a saddle in PBE0. With ωB97M-V added for such saddles, 9 of the same cases give one, and ωB97M-V is off by a mean of 10 kJ/mol (6.3%), and most on Si2H6, whose saddle lies under its products. Its changes between like molecules are 83% off, and too few are clear for a verdict.", "from_the_separate_reactants_to_the_saddle_without_tunnelling": {"enthalpy_at_298_K_kJ_per_mol": {"ωB97M-V": 30.1, "PBE0-D3(BJ)": 23.4, "r²SCAN-D4": 13.1, "ωB97M(2)": 35.0, "CCSD(T)": 34.9}, "agreement": "The 5 values agree on its sign. They span 22 kJ/mol, or 73% of ωB97M-V's.", "its_parts_kJ_per_mol": {"ωB97M-V electronic energy": 36.8, "spin–orbit shift": 0.0, "PBE0-D3(BJ) zero-point energy": -2.3, "heating to 298 K": -4.4}, "PBE0-D3(BJ)_entropy_at_298_K_J_per_mol_K": -136, "ωB97M-V_Gibbs_energy_at_1_bar_kJ_per_mol": {"298 K": 71, "500 K": 99, "700 K": 128}, "D3(BJ)_dispersion's_part_of_PBE0's_value_kJ_per_mol": -5.2}, "saddle_in_PBE0-D3(BJ)": {"imaginary_wavenumber_cm⁻¹": 1002, "breaking": [{"bond": "F–H", "length_Å": 1.161, "order": 0.36}, {"bond": "Zn–C", "length_Å": 2.123, "order": 0.21}], "forming": [{"bond": "C–H", "length_Å": 1.423, "order": 0.46}, {"bond": "Zn–F", "length_Å": 2.099, "order": 0.1}], "moving_hydrogen's_intrinsic_charge_e": 0.31, "centre's_intrinsic_charge_e": 1.28, "atoms_Å": "Zn 0.000 0.000 0.000; C -0.925 -0.238 -2.826; C 0.288 0.314 -2.080; H -0.684 -0.516 -3.855; H -1.336 -1.129 -2.344; H -1.728 0.500 -2.866; H 0.735 1.141 -2.645; H 1.104 -0.421 -2.051; C -0.311 -2.621 1.285; C -0.163 -1.128 1.561; H 0.543 -3.023 0.735; H -0.394 -3.196 2.212; H -1.203 -2.840 0.694; H -1.017 -0.756 2.134; H 0.717 -0.941 2.185; F -0.232 2.068 -0.273; H 0.014 1.373 -1.169"}}, "rates": {"method": "Transition-state theory for this one path, with no tunnelling or recrossing, for a free precursor molecule in 100 Pa of the co-reactant. It's capped where the step or its reverse would outrun the collisions of hard spheres 5 Å across. Where the two bind by over about 90 kJ/mol, most of the precursor can be held as their complex, and reacts more slowly than this. It's the forward rate alone, in the high-pressure limit, so a small molecule at a reactor's pressure can be far slower, and a surface far faster. The rates aren't checked against measurements, and an error of 10 kJ/mol changes one 8-fold at 300 °C. The methods share their entropies, whose error can be tenfold too, and isn't in the spread.", "200 °C": {"log10_of_the_rate_per_s": {"ωB97M-V": -0.6, "PBE0-D3(BJ)": 0.2, "r²SCAN-D4": 1.3, "ωB97M(2)": -1.1, "CCSD(T)": -1.1}, "spread_across_methods_in_powers_of_ten": 2.4, "in_ωB97M-V": {"set_by": "the saddle", "ΔH_kJ_per_mol": 29, "log10_of_the_prefactor_of_exp(−ΔH/RT)_per_s": 2.7}}, "300 °C": {"log10_of_the_rate_per_s": {"ωB97M-V": 0.1, "PBE0-D3(BJ)": 0.7, "r²SCAN-D4": 1.6, "ωB97M(2)": -0.4, "CCSD(T)": -0.4}, "spread_across_methods_in_powers_of_ten": 2.0, "in_ωB97M-V": {"set_by": "the saddle", "ΔH_kJ_per_mol": 29, "log10_of_the_prefactor_of_exp(−ΔH/RT)_per_s": 2.7}}, "400 °C": {"log10_of_the_rate_per_s": {"ωB97M-V": 0.5, "PBE0-D3(BJ)": 1.0, "r²SCAN-D4": 1.8, "ωB97M(2)": 0.1, "CCSD(T)": 0.1}, "spread_across_methods_in_powers_of_ten": 1.7, "in_ωB97M-V": {"set_by": "the saddle", "ΔH_kJ_per_mol": 29, "log10_of_the_prefactor_of_exp(−ΔH/RT)_per_s": 2.8}}}, "species": [{"species": "ZnEt2", "name": "diethylzinc (DEZ)", "formula": "C4H10Zn", "spin": "singlet", "starts_relaxed": {"by the learned potential": 32, "by DFT, until clearly higher": 2}, "in_PBE0-D3(BJ)": {"bonds_to_the_centre": [{"ligand": "Et", "count": 2, "distances_Å": {"Zn–C": 1.941}, "bond_order": 0.54, "relaxed_force_constant_N_per_m": 216, "ligand's_intrinsic_charge_e": -0.57}], "angles_degrees": {"C–Zn–C": [179]}, "centre's_charge_e": {"intrinsic": 1.14, "Bader": 0.8}, "dipole_moment_D": 0.19, "highest_filled_level_eV": -6.54, "orbital_gap_eV": 6.18, "zero_point_energy_kJ_per_mol": 337.9, "entropy_at_298_K_J_per_mol_K": 377, "strongest_harmonic_infrared_bands_[cm⁻¹,km/mol]": [[576, 42], [637, 30], [3025, 164], [3084, 71], [3103, 85]], "atoms_Å": "Zn 0.000 0.000 0.000; C -0.057 -0.096 -2.931; C 0.087 0.854 -1.741; H -0.003 0.433 -3.888; H 0.727 -0.857 -2.943; H -1.013 -0.626 -2.916; H -0.689 1.626 -1.784; H 1.038 1.394 -1.808; C -1.222 -1.904 1.866; C -0.102 -0.873 1.731; H -1.123 -2.713 1.138; H -1.236 -2.369 2.857; H -2.208 -1.458 1.711; H -0.213 -0.099 2.498; H 0.866 -1.345 1.932"}}, {"species": "HF", "name": "hydrogen fluoride", "formula": "HF", "smiles": "F", "spin": "singlet"}, {"species": "ZnEtF", "name": "ethylfluorozinc", "formula": "C2H5FZn", "spin": "singlet", "starts_relaxed": {"by the learned potential": 24, "by DFT, until clearly higher": 1}, "in_PBE0-D3(BJ)": {"bonds_to_the_centre": [{"ligand": "Et", "count": 1, "distances_Å": {"Zn–C": 1.913}, "bond_order": 0.7, "relaxed_force_constant_N_per_m": 234, "ligand's_intrinsic_charge_e": -0.47}, {"ligand": "F", "count": 1, "distances_Å": {"Zn–F": 1.744}, "bond_order": 0.31, "relaxed_force_constant_N_per_m": 381, "ligand's_intrinsic_charge_e": -0.81}], "angles_degrees": {"C–Zn–F": [180]}, "centre's_charge_e": {"intrinsic": 1.29, "Bader": 1.02}, "dipole_moment_D": 3.0, "highest_filled_level_eV": -8.14, "orbital_gap_eV": 7.43, "zero_point_energy_kJ_per_mol": 175.4, "entropy_at_298_K_J_per_mol_K": 320, "strongest_harmonic_infrared_bands_[cm⁻¹,km/mol]": [[650, 24], [692, 100], [3038, 39], [3101, 24], [3121, 30]], "atoms_Å": "Zn 0.000 0.000 0.000; C 2.135 -1.413 1.380; C 1.848 -0.259 0.423; H 1.641 -1.278 2.344; H 3.207 -1.501 1.578; H 1.803 -2.371 0.978; H 2.380 -0.402 -0.522; H 2.216 0.684 0.838; F -1.685 0.242 -0.381"}}, {"species": "C2H6", "name": "ethane", "formula": "C2H6", "smiles": "CC", "spin": "singlet"}], "run_times": ["search over shapes, conformers and spins, with the learned potential OrbMol-v2, 4 runs (2 to 15 atoms): 10 to 54 s each on 4 vCPUs (AMD EPYC, Intel Xeon).", "PBE0-D3(BJ) relaxations and vibrations, in the DFT code, 4 runs (2 to 15 atoms): 4 to 100 s each on 4 vCPUs (AMD EPYC).", "single points in four functionals, with PBE0's charges and bond orders, in the DFT code, 4 runs (2 to 15 atoms): 9 to 84 s each on 4 vCPUs (AMD EPYC).", "CCSD(T) in a triple-zeta basis, and MP2 in a quadruple-zeta one, in the DFT code, 2 runs (15 to 17 atoms): 62 to 167 s each on 16 vCPUs (AMD EPYC).", "CCSD(T) in a triple-zeta basis, and MP2 in a quadruple-zeta one, in the DFT code, 2 runs (2 to 8 atoms): 3 to 8 s each on 4 vCPUs (AMD EPYC).", "CCSD(T) in a triple-zeta basis, and MP2 in a quadruple-zeta one, in the DFT code (9 atoms): 30 s on 8 vCPUs (AMD EPYC).", "search for the saddle point, with the learned potential OrbMol-v2 (17 atoms): 185 s on 4 vCPUs (AMD EPYC).", "PBE0-D3(BJ) saddle search and vibrations, in the DFT code (17 atoms): 43 s on 8 vCPUs (AMD EPYC).", "single points in four functionals, with PBE0's charges and bond orders, in the DFT code (17 atoms): 48 s on 8 vCPUs (AMD EPYC)."]}